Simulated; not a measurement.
{"formula": "Ca3BiN", "space_group": "Pm-3m", "property": "point defect", "of": {"defect": "Bi vacancy"}, "method": {"name": "HSE06 supercell at one k-point, with the atoms held where r²SCAN left them after a search in PBEsol, and corrected for its size", "program": "VASP 6.6.1, with our DFT code for the band gap and the permittivities, our DFT code for the step to the valence-band top, and pydefect 0.10.1 for the correction", "known_error": "Seven anion vacancies' levels were 0.5 eV from measured ones on average. Any check of this hybrid's levels against measurement, here or in the notes, used r²SCAN's step from the supercell's highest filled level to the valence-band top. None was repeated with the hybrid's own step, which is used here. That step is calculated in our DFT code, and is taken to be the same in VASP."}, "notes": ["Charges from +3 to +1 were calculated, in a supercell of 50 atoms whose images lie 10.9 Å apart. There, at one mean-value k-point, away from Γ, VASP relaxed five defect structures with PBEsol, and then, with r²SCAN, the best at each charge that the defect held. A relaxation stops, often at its first step in the second functional, once it is predicted to gain under 4 meV more in the first or 8 meV in the second, and that gain is counted. One that runs out of steps may have up to 50 meV left. The size correction (after Kumagai and Oba) uses a static permittivity of 24.", "A shallow level's depth isn't the hybrid's own, since the model takes its mass and permittivity from the study in r²SCAN.", "The remaining notes are on the crystal's structure and ground state.", "The ground state's two gaps alone don't show whether spin–orbit coupling has inverted the bands.", "Without spin–orbit coupling, the gap in r²SCAN of a compound of Pb, Bi or Po can be far wider than the real one, as it is in PbTe and Bi₂Te₃.", "With spin–orbit coupling a gap in r²SCAN is usually too narrow, unless the bands are inverted, so it needn't be nearer the real one than the gap without."], "caution": "Some of these results are doubtful; see the notes after them.", "structure": {"cell": {"a": 4.885}, "sites": [["Ca", "3c", 0, 0.5, 0.5], ["Bi", "1a", 0, 0, 0], ["N", "1b", 0.5, 0.5, 0.5]], "relaxed_in": "r²SCAN", "starting_structure": "a measured one from the Crystallography Open Database"}, "values": {"host_band_gap_eV": 1.05, "stable_charges": [2, 1, 0], "further_charges_may_be_stable": true, "transition_levels": [{"charges": "+2/+1", "above_valence_band_eV": 0.09, "below_conduction_band_eV": 0.96}, {"charges": "+1/0", "above_valence_band_eV": 1.05, "below_conduction_band_eV": 0.0, "kind": "shallow donor"}]}, "ground_state": {"method": "r²SCAN", "program": "our DFT code", "energy_above_hull_meV_per_atom": 0, "magnetic_order": "none"}, "notes_on_the_results": {"notes": ["VASP then ran HSE06 on three of the defect's structures and on the perfect cell, with the atoms held. Those are the states that were stable in r²SCAN or might become so, and the hybrid hasn't tested any other charge. The valence-band top is the perfect cell's highest level, moved by HSE06's own step from its k-point to the true top, and the gap of 1.1 eV is HSE06's by our DFT code. These values leave out spin–orbit coupling, which narrows the ground state's gap by 0.34 eV. The step from the perfect cell's highest filled level to the valence-band top is 0.53 eV, by two HSE06 runs in our DFT code on r²SCAN's structures: the perfect supercell at its one k-point, and the crystal's own cell on a k-mesh. Having only one k-point shifts that level, usually downwards through the exact exchange, and counting the step from it cancels that error.", "As the Fermi level rises through the gap, the defect's charge goes from +2 to +1, then 0. (+2/+1) lies 0.09 eV above the valence-band top and 0.96 eV below the conduction-band bottom. (+1/0) is shallow: no supercell had that charge, and a hydrogen-like model with a calculated band mass of 0.32 free-electron masses binds it by under 0.01 eV. No negative state was found to be stable in the gap.", "Counting from the valence-band top, the study from r²SCAN's energies, in the same gap, has (+2/+1) at 0.13 eV; (+1/0) shallow, under 0.01 eV from the conduction-band bottom by a hydrogen-like model.", "At a charge of +2, with one unpaired electron, its 12 nearest Ca (at first 3.45 Å away) move about 0.1 Å outwards. At a charge of +1, its 12 nearest Ca (at first 3.45 Å away) move about 0.05 Å outwards.", "No run was made at a charge of 0, so a deeper state there isn't ruled out. No run was made at a negative charge, since the search stops where PBEsol shows no level of the defect's own for more electrons, so such a state isn't ruled out. That near the valence-band top, and at so high a charge, (+2/+1) may not lie in the gap at all, given the error of the correction for the cell's size."]}, "run_times": {"this_property": ["Our DFT code, HSE06 single point (5 atoms, 128 k-points): 8 s on 16 vCPUs (AMD EPYC).", "Our DFT code, r²SCAN single point with band energies (5 atoms, 256 k-points, bands at 4 k-points): 8 s on 4 vCPUs (Intel Xeon).", "Our DFT code, r²SCAN DFPT Γ-point phonons, permittivity and Born charges with their ground state (5 atoms, 500 k-points, 2,916-point k-mesh for the density and further k-points of its own for the field's response): 59 s on 4 vCPUs (AMD EPYC 9R45).", "pydefect, finite-size charge corrections, 11 runs: 2 to 4 s each on 4 vCPUs, summing to 27 s.", "Our DFT code, HSE06 single point of the perfect supercell for the step to the valence-band top (50 atoms, 1 k-point): 37 s on 16 vCPUs (Intel Xeon).", "Our DFT code, HSE06 single point with band edges for the step to the valence-band top (5 atoms, 125 k-points): 11 s on 16 vCPUs (Intel Xeon).", "Its runs, timed or not, include those on the perfect crystal, and the semilocal search for the defect's structures."]}}